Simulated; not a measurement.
{"formula": "K2USn2S6", "space_group": "C2/m", "property": "electric field gradients and quadrupole couplings", "method": {"name": "r²SCAN+rVV10", "program": "dft", "known_error": "In our tests on 74 crystals, 83 quadrupole couplings of various elements lay typically 10% from the measured ones, and within 25% four times in five, though small ones can be far off."}, "notes": ["The gradients are for atoms at rest. Vzz is the tensor's principal value of largest size. A coupling is the size of eQVzz/h, for the isotope's tabulated quadrupole moment Q (Stone, IAEA, INDC(NDS)-0833, 2021). A site's number counts its element's sites in the structure's order.", "Spin–orbit coupling is left out, which can move the gradients at and beside U and Sn. In our tests it moved some heavy elements' by next to nothing, and Bi's in Bi₂Se₃ by over half.", "The remaining notes are on the crystal's structure and ground state.", "The ground state's two gaps alone don't show whether spin–orbit coupling has inverted the bands.", "With spin–orbit coupling a gap in r²SCAN+rVV10 is usually too narrow, unless the bands are inverted, so it needn't be nearer the real one than the gap without."], "caution": "The crystal's structure or ground state is in some doubt; see the notes after the results.", "values": {"sites": {"K": {"Vzz_1e21_V_per_m2": -1.35, "asymmetry": 0.57, "Vzz_axis": "at 49° to its shortest bond (to S)", "isotope": "39K", "quadrupole_coupling_size_MHz": 1.97, "highest_NQR_line_MHz": 1.04}, "U": {"Vzz_1e21_V_per_m2": null}, "Sn": {"Vzz_1e21_V_per_m2": 2.37, "asymmetry": 0.34}, "S1": {"Vzz_1e21_V_per_m2": -4.32, "asymmetry": 0.13, "isotope": "33S", "quadrupole_coupling_size_MHz": 7.25, "highest_NQR_line_MHz": 3.64}, "S2": {"Vzz_1e21_V_per_m2": -4.74, "asymmetry": 0.3, "isotope": "33S", "quadrupole_coupling_size_MHz": 7.95, "highest_NQR_line_MHz": 4.03}}}, "structure": {"cell": {"a": 7.14, "b": 12.113, "c": 7.594, "beta": 109.16}, "sites": [["K", "4g", 0, 0.1767, 0], ["U", "2c", 0, 0, 0.5], ["Sn", "4h", 0, 0.331, 0.5], ["S", "4i", 0.2286, 0, 0.3033], ["S", "8j", 0.2217, 0.1549, 0.6976]], "relaxed_in": "r²SCAN+rVV10", "starting_structure": "a calculated one from the Alexandria database"}, "ground_state": {"method": "r²SCAN+rVV10", "program": "dft", "energy_above_hull_meV_per_atom": 70, "magnetic_order": "none"}, "notes_on_the_results": {"notes": ["In 10²¹ V/m², Vzz comes out as +22.9 (asymmetry 0.13) at U. That isn't given as a value, since the f shell may be partly filled, and this calculation can't be relied on for which of its orbitals are filled.", "The remaining notes are on the crystal's structure and ground state.", "At its size, the gap in r²SCAN+rVV10 is typically 20 to 40% too narrow, by our tests, and can be under half the real one."]}, "run_times": {"this_property": ["r²SCAN+rVV10 single point with electric field gradients (11 atoms, 135 k-points): 11 s on 16 vCPUs (AMD EPYC)."]}}